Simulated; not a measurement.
{"formula": "Y3Mg2Au4", "space_group": "Amm2", "property": "Mössbauer parameters", "of": {"nucleus": "197Au"}, "method": {"name": "r²SCAN", "program": "dft", "known_error": "Those of linear gold(I) were 11 to 38% too small, and those of square-planar gold(III) up to 1.9 mm/s off, most of all where the measured one is near zero."}, "notes": ["Spin–orbit coupling is left out, which can move the gradients at and beside Au. In our tests it moved some heavy elements' by next to nothing, and Bi's in Bi₂Se₃ by over half.", "The line was fitted to shifts from −1.47 to +2.45 mm/s, so one outside that range may be further off."], "values": {"sites": {"Au1": {"isomer_shift_mm_per_s": null, "quadrupole_splitting_mm_per_s": -0.85, "Vzz_1e21_V_per_m2": -7.37, "asymmetry": 0.72, "Vzz_axis": "along c"}, "Au2": {"isomer_shift_mm_per_s": null, "quadrupole_splitting_mm_per_s": 1.24, "Vzz_1e21_V_per_m2": 11.7, "asymmetry": 0.02, "Vzz_axis": "along a"}, "Au3": {"isomer_shift_mm_per_s": null, "quadrupole_splitting_mm_per_s": 1.9, "Vzz_1e21_V_per_m2": 16.9, "asymmetry": 0.61, "Vzz_axis": "along a"}}}, "structure": {"cell": {"a": 3.927, "b": 13.1, "c": 7.723}, "sites": [["Y", "2a", 0, 0, 0], ["Y", "4d", 0, 0.1872, 0.3586], ["Mg", "4e", 0.5, 0.1252, 0.6992], ["Au", "2a", 0, 0, 0.5926], ["Au", "2b", 0.5, 0, 0.3046], ["Au", "4e", 0.5, 0.1763, 0.0542]], "relaxed_in": "r²SCAN", "starting_structure": "a guess, made by putting other elements into another crystal's structure, and relaxing or resizing it with learned potentials"}, "ground_state": {"method": "r²SCAN", "program": "dft", "energy_above_hull_meV_per_atom": 6, "magnetic_order": "none"}, "notes_on_the_results": {"notes": ["The parameters are for atoms at rest. Velocities are for the γ ray of 77.3 keV. The splitting has the sign of eQVzz, for the ground level's tabulated quadrupole moment Q of +547 mb (Stone, IAEA, INDC(NDS)-0833, 2021). A site's number counts its element's sites in the structure's order.", "At Au1 the isomer shift comes out as +6.26 mm/s.", "At Au2 the isomer shift comes out as +4.39 mm/s.", "At Au3 the isomer shift comes out as +6.48 mm/s.", "By Löwdin's projections in the DFT code, Au1's d orbitals hold 9.73 electrons, and dxy + dx²−y² − (dxz + dyz)/2 − dz² is +0.03, with z along the axis of Vzz; Au2's d orbitals hold 9.64 electrons, and dxy + dx²−y² − (dxz + dyz)/2 − dz² is +0.01, with z along the axis of Vzz; Au3's d orbitals hold 9.63 electrons, and dxy + dx²−y² − (dxz + dyz)/2 − dz² is +0.01, with z along the axis of Vzz. These counts move charge from anions to cations, so they compare only between sites with like neighbours, and to about 0.03 electron. A positive imbalance makes Vzz more positive, but uneven p orbitals, which aren't counted, often outweigh it.", "The isomer shift is against a source in Pt, from the density at the nucleus by a straight line that is fitted to the measured shifts of 12 sites. It misses those by nearly a fifth of their range, so the shift isn't given as a value."]}, "run_times": {"this_property": ["r²SCAN single point with electric field gradients (9 atoms, 2,048 k-points): 3.4 min on 4 vCPUs (Intel Xeon).", "r²SCAN single point with electric field gradients on a coarser k-mesh as a check (9 atoms, 960 k-points): 2.7 min on 4 vCPUs (Intel Xeon).", "r²SCAN single point (9 atoms, 480 k-points): 53 s on 4 vCPUs (AMD EPYC).", "Together these used 28 vCPU-minutes."]}}